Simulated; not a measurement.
{"formula": "Rb3Sc2US6", "space_group": "C2/m", "property": "band gap", "method": {"name": "HSE06, without phonons or spin–orbit coupling", "program": "dft", "known_error": "We have no test on such magnets, and in our tests on four magnetic dioxides of actinides HSE06 missed the measured gap by 0.3 eV on average."}, "notes": ["The least direct gap is taken within one spin.", "HSE06's band edges were sought on its k-mesh, at points where the ground state's bands lie at or near their edges, and where its own levels pointed to a narrower gap. So a place that symmetry doesn't fix is usually taken from those bands, and is only rough.", "HSE06 with spin–orbit coupling isn't set up here for magnets.", "Spin–orbit coupling, which is left out, splits a partly filled f shell, and may change this gap markedly.", "Coordinates of k are in the reciprocal axes of the conventional cell.", "The remaining notes are on the crystal's structure and ground state.", "A partly filled 5f shell has several states in r²SCAN, and a calculation can end in one that is up to 0.1 eV per atom above the lowest, with another gap and another ranking of the magnetic orders.", "The ground state's moments on uranium are the spins alone, without the orbital moments that spin–orbit coupling brings. The real moments on uranium, and their order, may be quite different, or they may vanish.", "r²SCAN puts the filled 5f levels of uranium too high and the empty ones too low, so the real gap may be much wider than r²SCAN's.", "r²SCAN+rVV10 can choose the wrong magnetic order, or give one to a crystal that really has none."], "caution": "The crystal's structure or ground state is in some doubt; see the notes after the results.", "values": {"band_gap_eV": 0.65, "gap_type": "indirect", "valence_top_at": "near k = (0.33, 1, −0.33)", "conduction_bottom_at": "zone-boundary point k = (0, 1, 0)", "least_direct_gap_eV": 0.73, "least_direct_gap_at": "zone-boundary point k = (0, 1, 0)", "band_gap_with_spin_orbit_eV": null}, "structure": {"cell": {"a": 6.832, "b": 11.832, "c": 7.923, "beta": 106.74}, "sites": [["Rb", "2a", 0, 0, 0], ["Rb", "4g", 0, 0.3363, 0], ["Sc", "4h", 0, 0.1669, 0.5], ["U", "2d", 0, 0.5, 0.5], ["S", "4i", 0.2118, 0, 0.688], ["S", "8j", 0.2386, 0.3245, 0.6892]], "relaxed_in": "r²SCAN+rVV10", "starting_structure": "a calculated one from the Alexandria database"}, "ground_state": {"method": "r²SCAN+rVV10", "program": "dft", "energy_above_hull_meV_per_atom": 13, "band_gap_eV": 0.06, "band_gap_with_spin_orbit_eV": 0.0, "magnetic_order": "ferromagnetic", "kind_of_order_is_decided_in_this_method": false}, "notes_on_the_results": {"notes": ["Both edges belong to the majority spin.", "The remaining notes are on the crystal's structure and ground state.", "The magnetic order is undecided, since the lowest states are too close to rank with confidence."]}, "run_times": {"this_property": ["HSE06 single point with band energies, 3 runs (12 atoms, 3×3×3 k-mesh, spin-polarised): from 5.1 min (bands at 5 k-points) to 7.4 min (bands at 6 k-points) on 16 vCPUs, summing to 18 min.", "PBEsol+U single point, 3 runs (12 atoms, 12 k-points, spin-polarised): 12 s to 1.9 min each on 4 vCPUs (Intel Xeon), summing to 3.0 min.", "PBEsol+U search for the lowest filling of the orbitals (12 atoms, 12 k-points, spin-polarised, light settings): 2.4 min on 4 vCPUs (Intel Xeon).", "Together these used 5.2 vCPU-hours."]}}